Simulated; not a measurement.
{"formula": "NaSiP", "space_group": "Cmcm", "property": "orbital make-up of the electronic states", "method": {"name": "r²SCAN, with Löwdin's projections of the states", "program": "our DFT code", "known_error": "In our tests on 61 crystals, our DFT code and VASP agreed within 0.05 eV on a centre and 1 point on a share nine times in ten, but another choice of orbitals often changes a share by 10 to 60% of itself, and typically moves a centre by 0.1 eV, or by 0.3 for an early metal's d and 0.7 for a metal's p."}, "notes": ["Our DFT code projects the states on free atoms' orbitals, made orthogonal by Löwdin's method, and our own script averages over energy, so counts and shares are approximate.", "A shell's centre is the mean energy of the middle 80% of its filled states, over all its element's atoms, and its marks are the means around their 10% and 90% points. Its count includes its share of the bonds, so a formally empty shell has one too.", "Energies are from the Fermi level, and states are counted down to −17 eV. A shell may have gaps between its marks, so its centre is a mean and needn't be a level. Weight in a distant band can pull a mark far out, and the centre too.", "Densities of states are of both spins, and are converged to about 5%, except beside narrow peaks and in dips. Those at the Fermi level are averaged over about 0.1 eV, so beside a steep edge they take in its tail.", "The rest of the states lies in shells that aren't named, such as most elements' outer s, or in no orbital, as between the atoms. Most metals' empty p shells aren't projected on, so their neighbours' counts and shares take in part of that weight."], "caution": "The crystal's structure or ground state is in some doubt; see the notes after the results.", "values": {"filled_shells": {"Si 3p": {"electrons_per_atom": 2.6, "centre_eV": null, "lower_mark_eV": null, "upper_mark_eV": -2.0}, "P 3p": {"electrons_per_atom": 4.1, "centre_eV": -3.12, "lower_mark_eV": -6.6, "upper_mark_eV": -1.2}}, "states_at_the_fermi_level_per_eV_per_atom": 0.049, "mean_states_per_eV_per_atom_in_ranges_from_the_fermi_level": {"−1.5 to 0 eV": 0.19, "−0.3 to 0 eV": 0.096, "0 to 0.3 eV": 0.075, "0 to 1.5 eV": 0.12}, "shares_at_the_fermi_level_percent": {"P 3p": 45, "Si 3p": 36, "the rest": 20}, "states_at_the_fermi_level_per_eV_per_atom_of_its_element": {"Si 3p": 0.053, "P 3p": 0.066}}, "structure": {"cell": {"a": 3.519, "b": 15.875, "c": 4.297}, "sites": [["Na", "4c", 0, 0.1815, 0.25], ["Si", "4c", 0, 0.9607, 0.25], ["P", "4c", 0, 0.3714, 0.25]], "relaxed_in": "r²SCAN", "starting_structure": "a calculated one from the Alexandria database"}, "ground_state": {"method": "r²SCAN", "program": "our DFT code", "energy_above_hull_meV_per_atom": 43, "magnetic_order": "none"}, "notes_on_the_results": {"notes": ["Part of Si 3p lies far down, among the s bands, which pull its lower mark down to −10.6 eV, and can pull its centre too, which comes out at −4.94 eV, so neither is given as a value.", "Within 1.5 eV of the Fermi level the density of states, per eV and atom and averaged over about 0.1 eV, is highest (0.49) at the lower end of that range. Within 1.5 eV of the Fermi level it is lowest (0.038) at −0.05 eV.", "The remaining notes are on the crystal's structure and ground state.", "The ground state's bands, in r²SCAN, touch or overlap only slightly, and that functional can close a real gap."]}, "run_times": {"this_property": ["Our DFT code, r²SCAN single point with density of states (6 atoms, 800 k-points, 5,415-point k-mesh for the density of states): 24 s on 16 vCPUs (Intel Xeon)."]}}